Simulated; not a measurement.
{"formula": "Ba5PtAu2O", "space_group": "Cmc2_1", "property": "Bader charges", "method": {"name": "r²SCAN, with Bader's analysis of the density", "program": "our DFT code", "known_error": "In our tests on over 100 crystals, our DFT code's and VASP's mean charges of an element differed by 0.01 e in the median, and by about 0.3 e at most, in perchlorates, where our DFT code's match a calculation with all the electrons."}, "notes": ["Sites are numbered by element in the order of the structure's list, and are given only where an element's atoms differ by 0.05 e or more.", "A Bader charge is not an oxidation state: in a salt it's usually smaller, and in an alloy it also counts how the atoms share the space.", "Our own script averages the atoms' charges, and gives any maximum of the density on a bond between two like atoms of a non-metal or metalloid to those atoms.", "Electrons between the atoms, as in an electride, count as an atom's unless the density has a maximum there.", "The values leave out spin–orbit coupling."], "structure": {"cell": {"a": 4.551, "b": 19.596, "c": 14.023}, "sites": [["Ba", "4a", 0, 0.0066, 0], ["Ba", "4a", 0, 0.1543, 0.2502], ["Ba", "4a", 0, 0.1748, 0.6173], ["Ba", "4a", 0, 0.2084, 0.9192], ["Ba", "4a", 0, 0.469, 0.2332], ["Pt", "4a", 0, 0.3091, 0.2716], ["Au", "4a", 0, 0.37, 0.5714], ["Au", "4a", 0, 0.3873, 0.9182], ["O", "4a", 0, 0.0462, 0.6537]], "relaxed_in": "r²SCAN", "starting_structure": "a calculated one from the Alexandria database"}, "values": {"mean_charges_e": {"Ba": 1.2, "Pt": -1.67, "Au": -1.45, "O": -1.45}, "charges_of_unlike_sites_e": {"Ba1": 1.22, "Ba2": 1.16, "Ba3": 1.23, "Ba4": 1.11, "Ba5": 1.29, "Au1": -1.4, "Au2": -1.5}, "mean_basin_volumes_Å3": {"Ba": 31.8, "Pt": 41.8, "Au": 46.7, "O": 18.6}}, "ground_state": {"method": "r²SCAN", "program": "our DFT code", "energy_above_hull_meV_per_atom": 42, "magnetic_order": "none"}, "run_times": {"this_property": ["Our DFT code, r²SCAN single point with Bader charges (18 atoms, 180 k-points): 47 s on 16 vCPUs (AMD EPYC)."]}}